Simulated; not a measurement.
{"formula": "Ba3Ca2Si2N6", "space_group": "C2/c", "property": "self-trapping of a carrier as a small polaron", "of": {"carrier": "electron"}, "method": {"name": "r²SCAN supercell at one k-point, searched from several distortions in PBEsol, with the carrier's self-interaction avoided by taking its energy from an orbital of the distorted, neutral cell and its forces from a run with a twentieth of it, and corrected for the cell's size", "program": "VASP 6.6.1, with our DFT code for the permittivities, and pydefect 0.10.1 for the correction", "known_error": "In 34 cases in oxides and halides, of which only three were free holes, it agreed with measurement on whether a carrier traps itself."}, "notes": ["A starting distortion around a single atom was calculated for Ba and Ca, and for no other element.", "Only a few of the crystal's bonds and sites were distorted, so a trap elsewhere isn't ruled out.", "The remaining notes are on the crystal's structure and ground state.", "The gap in r²SCAN is typically 20 to 30% too narrow, by our tests."], "caution": "Some of these results are doubtful; see the notes after them.", "structure": {"cell": {"a": 10.06, "b": 6.833, "c": 13.288, "beta": 101.51}, "sites": [["Ba", "4e", 0, 0.0964, 0.25], ["Ba", "8f", 0.0599, 0.2373, 0.9923], ["Ca", "8f", 0.152, 0.4406, 0.7174], ["Si", "8f", 0.221, 0.3511, 0.4205], ["N", "8f", 0.0637, 0.4535, 0.3707], ["N", "8f", 0.1671, 0.1036, 0.6613], ["N", "8f", 0.2126, 0.0908, 0.4461]], "relaxed_in": "r²SCAN", "starting_structure": "a calculated one from the Materials Project"}, "values": {"trapping_energy_eV": 0.0}, "ground_state": {"method": "r²SCAN", "program": "our DFT code", "energy_above_hull_meV_per_atom": 0, "magnetic_order": "none"}, "notes_on_the_results": {"notes": ["The supercell has 78 atoms, and its images lie 10.1 Å apart. In that cell, at one mean-value k-point, away from Γ, VASP relaxed four starting distortions with PBEsol, and then with r²SCAN the lowest that stayed localised and the likeliest that didn't. In r²SCAN, at that k-point, the undistorted cell's lowest empty orbital is 44% on Ba, 27% on N and 25% on Ca, counting only what lies within spheres about the atoms, which would miss much of it if it is s-like.", "No self-trapped electron was found. Held on and around one Ba (one with 7 N neighbours), it costs 0.07 eV more than a free electron at the conduction-band bottom, and is on the verge of spreading out. So the trapping energy is given as 0, though that cost is within this method's error. A large polaron, wider than the cell, isn't ruled out."]}, "run_times": {"this_property": ["Our DFT code, r²SCAN single point (26 atoms, 24 k-points): 15 s on 4 vCPUs (AMD EPYC).", "Our DFT code, r²SCAN DFPT Γ-point phonons, permittivity and Born charges with their ground state (26 atoms, 36 k-points, further k-points of its own for the field's response): 2.3 min on 16 vCPUs (AMD EPYC).", "pydefect, finite-size charge corrections, 4 runs: 2 to 7 s each on 4 vCPUs (Intel Xeon), summing to 17 s."]}}